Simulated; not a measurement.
{"formula": "Mg2Pd2Ga3", "space_group": "C2/m", "property": "electric field gradients and quadrupole couplings", "method": {"name": "r²SCAN", "program": "our DFT code", "known_error": "In our tests on 74 crystals, 83 quadrupole couplings of various elements lay typically 10% from the measured ones, and within 25% four times in five, though small ones can be far off."}, "notes": ["The gradients are for atoms at rest. Vzz is the tensor's principal value of largest size. A coupling is the size of eQVzz/h, for the isotope's tabulated quadrupole moment Q (Stone, IAEA, INDC(NDS)-0833, 2021). A site's number counts its element's sites in the structure's order.", "The gradient at Pd is what is left of large parts that cancel. In our repeats of gradients over 0.3 × 10²¹ V/m² that passed our other checks, our DFT code's and VASP's sizes differed by over a quarter at 3 of 36 sites of Pd and 12 of 55 of Pt."], "caution": "Some of these results are doubtful; see the notes after them.", "values": {"sites": {"Mg": {"Vzz_1e21_V_per_m2": -1.42, "asymmetry": 0.5, "isotope": "25Mg", "quadrupole_coupling_size_MHz": 6.82, "highest_NQR_line_MHz": 1.96}, "Pd": {"Vzz_1e21_V_per_m2": -6.15, "asymmetry": 0.93, "isotope": "105Pd", "quadrupole_coupling_size_MHz": 98.1, "highest_NQR_line_MHz": 26.3}, "Ga1": {"Vzz_1e21_V_per_m2": 13.2, "asymmetry": 0.93, "Vzz_axis": "at 88° to its shortest bond (to Pd)", "isotope": "69Ga", "quadrupole_coupling_size_MHz": 54.6, "highest_NQR_line_MHz": 31.0}, "Ga2": {"Vzz_1e21_V_per_m2": -4.07, "asymmetry": 0.89, "Vzz_axis": "towards a neighbouring Ga", "isotope": "69Ga", "quadrupole_coupling_size_MHz": 16.8, "highest_NQR_line_MHz": 9.46}}}, "structure": {"cell": {"a": 9.308, "b": 4.095, "c": 6.669, "beta": 110.9}, "sites": [["Mg", "4i", 0.3441, 0, 0.2103], ["Pd", "4i", 0.369, 0, 0.7973], ["Ga", "2a", 0, 0, 0], ["Ga", "4i", 0.1304, 0, 0.4559]], "relaxed_in": "r²SCAN", "starting_structure": "a calculated one from the Alexandria database"}, "ground_state": {"method": "r²SCAN", "program": "our DFT code", "energy_above_hull_meV_per_atom": 0, "magnetic_order": "none"}, "notes_on_the_results": {"notes": ["By Löwdin's projections, Ga1's p orbital along the axis of Vzz holds 0.76 electrons, and the two across it 0.93 each on average; Ga2's p orbital along the axis of Vzz holds 0.91 electrons, and the two across it 0.83 each on average. These counts move charge from anions to cations, so they compare only between sites with like neighbours, and to about 0.03 electron. In our tests an imbalance of under 0.2 electron followed the gradient poorly.", "At Mg and Pd, a coarser mesh of k-points may change the gradient by up to a quarter, or by 0.04 × 10²¹ V/m² where it is small.", "Where the asymmetry is near 1, Vzz's sign and axis say little."]}, "run_times": {"this_property": ["Our DFT code, r²SCAN single point with electric field gradients, 2 runs (7 atoms): 9 s (1,536 k-points) and 25 s (3,520 k-points) on 16 vCPUs (AMD EPYC).", "Our DFT code, r²SCAN single point (7 atoms, 800 k-points): 12 s on 16 vCPUs (AMD EPYC).", "Together these used 12 vCPU-minutes."]}}